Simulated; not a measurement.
{"formula": "Cs2UCl5F", "space_group": "Cm", "property": "effective masses", "method": {"name": "r²SCAN+U without spin–orbit coupling or phonons, as the bare bands' conductivity masses, averaged over each edge's carriers at 300 K", "program": "The DFT code and BoltzTraP2 26.3.1"}, "notes": ["A carrier's mass is the harmonic mean over directions.", "The distance to the next band is the least at one k-point, among the states within 0.1 eV of the edge.", "A density-of-states mass is that of one band with both spins which would hold as many carriers.", "The moments are held in their order, which a real crystal may have lost at 300 K. Another order, even of nearly the same energy, can halve or double a heavy mass.", "Values are capped at 50 mₑ. A heavier mass is only rough, and the interpolation's noise can make it far too light.", "These masses can depend strongly on the U, and with the same U two codes differed by a quarter in one of our tests. Real carriers in such a crystal may hop as small polarons, which are left out.", "In reality an actinide's 5f bands are much changed by spin–orbit coupling and by correlation, which are left out, so the figures for any edge that is made of them are only a rough guide.", "Coordinates of k are in the reciprocal axes of the conventional cell.", "The remaining notes are on the crystal's structure and ground state.", "The ground state's moments on uranium are the spins alone, without the orbital moments that spin–orbit coupling brings. The real moments on uranium, and their order, may be quite different, or they may vanish.", "An order of f orbitals can distort a crystal far more here than it really does.", "In our tests on UO₂, CeO₂ and CeF₃, the gap in r²SCAN+U was about 1 to 3 eV too narrow (against the measured gaps in Chen and Kaltsoyannis, J. Phys. Chem. C 126, 11426, 2022; Lukens et al., Chemical Science, 2023; and Itoh et al., Journal of Luminescence, 2009).", "With spin–orbit coupling a gap in r²SCAN+U is usually too narrow, so it needn't be nearer the real one than the gap without.", "r²SCAN+U can choose the wrong magnetic order, or give one to a crystal that really has none."], "caution": "Some of these results are doubtful; see the notes after them.", "values": {"electron_mass_mₑ": 21, "electron_masses_by_direction_mₑ": {"at 10° from a": 19, "at 10° from the normal to the ab plane": 20, "along b": 26}, "electron_density_of_states_mass_mₑ": 10, "effective_density_of_conduction_states_at_300_K_per_cm3": 8.5e+20, "conduction_bottom_at": "zone-boundary point k = (0.5, 0.5, 0)", "distance_to_the_next_conduction_band_of_its_spin_eV": 0.0, "distance_to_the_conduction_bottom_of_the_other_spin_eV": 0.78, "hole_mass_mₑ": 45, "hole_masses_by_direction_mₑ": {"along b": 22, "at 2° from the normal to the bc plane": "over 50", "at 2° from c": "over 50"}, "hole_density_of_states_mass_mₑ": 10, "effective_density_of_valence_states_at_300_K_per_cm3": 8e+20, "valence_top_at": "zone-boundary point k = (0, 0, 0.5)", "distance_to_the_next_valence_band_of_its_spin_eV": 0.09, "distance_to_the_valence_top_of_the_other_spin_eV": 1.81}, "structure": {"cell": {"a": 12.783, "b": 7.663, "c": 7.822, "beta": 127.35}, "sites": [["Cs", "2a", 0, 0, 0], ["Cs", "2a", 0.4954, 0, 0.4543], ["U", "2a", 0.2459, 0, 0.7098], ["Cl", "2a", 0.5013, 0, 0.0041], ["Cl", "4b", 0.2253, 0.2411, 0.933], ["Cl", "4b", 0.2698, 0.2461, 0.4952], ["F", "2a", 0.0455, 0, 0.4556]], "relaxed_in": "r²SCAN+U (U = 1 eV on uranium)", "starting_structure": "a calculated one from the Alexandria database"}, "ground_state": {"method": "r²SCAN+U", "program": "dft", "energy_above_hull_meV_per_atom": 23, "magnetic_order": "ferromagnetic", "kind_of_order_is_decided_in_this_method": false}, "notes_on_the_results": {"notes": ["Holes, whose edge lies at the zone-boundary point k = (0, 0, 0.5): 21.8 mₑ along b, 79 at 2° from the normal to the bc plane and 130 at 2° from c, with a harmonic mean of 45.3. Their density-of-states mass, that of one band with both spins which would hold as many carriers as all their valleys do, is 10.1 mₑ. At the edge's own wavevector, the next band of its spin lies 0.21 eV lower. Among the states within 0.1 eV of the edge, that vertical distance falls to about 0.09 eV. The other spin's edge lies about 1.81 eV lower.", "HSE06 puts the conduction bottom at zone-boundary point k = (1, 0, −0.5), so the electrons' masses may differ from these.", "The gap of these bands, 2.03 eV, is well under HSE06's, 3.41, so their edges may be other states than the real ones, or have other shapes.", "The remaining notes are on the crystal's structure and ground state.", "The crystal's relaxation moved far from the starting structure.", "The crystal's relaxation began in space group I4mm with 9 atoms in the primitive cell, and didn't keep that symmetry.", "The magnetic order is undecided, since the lowest states are too close to rank with confidence. The spins lie 7.5 Å or more apart and hardly couple, so they would be paramagnetic at all but the lowest temperatures."], "on_the_method": {"known_error": "We have no test on magnets or on bands as narrow as its electrons' and holes', whose masses depend strongly on the functional and the U, and whose real carriers often hop as small polarons."}}, "run_times": {"this_property": ["r²SCAN+U single point with band energies, 4 runs (9 atoms, 144 k-points, spin-polarised): from 27 s (bands at 57 k-points) to 2.4 min (bands at 320 k-points) on 16 vCPUs, summing to 5.5 min.", "BoltzTraP2, band interpolation and Boltzmann transport (9 atoms, 5 bands, 163 irreducible k-points): 6 s on 4 vCPUs (AMD EPYC).", "Together these used 88 vCPU-minutes."]}}